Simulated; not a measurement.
{"property": "hyperfine couplings of a paramagnetic defect, as ESR and ENDOR would see them", "host": "zinc-blende InP", "formula": "InP", "defect": "a vacancy of In next to a vacancy of P", "symbol": "v_In–v_P", "charge": -1, "spin_S": "1/2", "method": "Every coupling is calculated by DFT, and not measured, in the plane-wave PAW program VASP 6.6.1 (a patched build), with the tensors as in Szász, Hornos, Marsman and Gali (Phys. Rev. B 88, 075202). Each is under its method's name: the screened hybrid HSE06; DD-PBE0, an unscreened hybrid with a share of 1/ε∞ = 0.103 of exact exchange (with ε∞ from r²SCAN in our DFT code); the meta-GGA r²SCAN; or the GGA PBEsol. With less exact exchange a trapped carrier tends to spread further. The cell has 216 sites, on r²SCAN's lattice from our DFT code, with one mean-value k-point, a cutoff of 280 eV and the PAW files In and P_GW. The starting structure and the spin came from an earlier search over sites, shapes and spins, in r²SCAN and HSE06 in our DFT code. HSE06 relaxed it at that spin, aiming at forces under 0.05 eV/Å. Each method was then made self-consistent at that one structure and spin, from HSE06's orbitals. To show the one k-point's error, which is probably smaller in the hybrids, PBEsol was also run on a 2×2×2 Monkhorst–Pack mesh. It leaves out the frozen core's polarisation at In and P. No quadrupole coupling is given for In, as the field gradient there depends too much on the PAW file or on spin–orbit coupling. The calculation is scalar-relativistic, with no spin–orbit coupling, and so has no g shift and no orbital term. It has no vibrations either. Nuclear spins, moments and abundances are from EasySpin's table, after Stone (IAEA INDC(NDS)-0658 and 0650).", "lab_check": "For nuclei other than transition-metal guests' own, the method passed its check against 73 measured couplings of 45 centres: HSE06's median error in a coupling's size was 7%, with 65 within 30%. DD-PBE0's was 7%, r²SCAN's 10% and PBEsol's 19%. HSE06's median error in 16 measured quadrupole couplings' sizes was 8%, and 58 of 71 centres had the point group of their source's model. Signs weren't checked, and many of the measured values were read from abstracts or from others' tables. Another 8 measured centres have no finished calculation.", "known_error": "In tests in HSE06 on a few centres, the largest coupling of the atom with the most spin changed by up to 7% in a cell twice as large (5 centres, in SiC, AlN, Si₃N₄ and HfO₂), by up to 3% with a higher cutoff and finer grids (9 centres), and by under 1% when relaxed further (10). In the first two of those tests, weaker couplings changed by up to 11% and 6%. All of those were at the Γ point. For five more centres in smaller cells of InGaZnO₄, In₂O₃ and ZnO, three of them at a mean-value point, the higher cutoff and finer grids changed none by over 4%. In narrower gaps the spin reaches further, and the errors are larger: for Se⁺ in Si, in PBEsol, 512 sites on a mesh changed the nearest Si's coupling by about 20%, and a weaker one by over a factor of two. Each PAW file was tested on a few small radicals or free ions, against all-electron X2C in PySCF in the same functional, with the coupling's operator by our own code. Each isotope below has VASP's error in a for the worst test with s-like spin, and for the worst with pure p or d spin, whose a comes from polarisation alone, where there was such a test. Those errors are percentages of the all-electron HSE06 value, and a positive one lies on the side away from zero. With p or d spin, much of r²SCAN's and PBEsol's difference from HSE06 in a is this error in the core's treatment, so b and the atoms' spins compare the functionals more fairly. The field gradients weren't tested in that way. Quadrupole couplings of B, Zn, Ga, Ge and In may be somewhat off. Searching 61 defects again, with three times the random moves, found a lower state at 7 of their 183 stable charges (4%).", "definitions": "Couplings are for H = S·A·I, with the state's whole spin S, and include the sign of the isotope's magnetic moment. The isotropic part a is the contact term. The axial part b is half of the dipolar principal value of largest size, so an axial tensor has a + 2b along its axis and a − b across it. At g = 2, 28.0 MHz splits a line by 1 mT. Vzz is the electric field gradient's principal value of largest size, and η is |Vxx − Vyy|/|Vzz|. In the methods other than HSE06, b and Vzz are from the principal values whose axes lie nearest to HSE06's. An atom's spin is the net spin, in electrons, of all the space that is nearer to it than to any other atom, so a vacancy's is shared among its neighbours. The parts by angular momentum are those within its PAW sphere, which misses much of a diffuse orbital and can take in some of a neighbour's. Places are in Å from the defect's middle. They and the axes are in the Cartesian frame of the primitive cell below. A small v is a vacancy.", "notes": ["In the search this charge was never the lowest, at any Fermi level in the gap, so it would be seen only out of equilibrium, as after light or irradiation."], "structure_in_HSE06": {"in_words": "A 4-fold site of P is empty. A 4-fold site of In is empty. The two empty sites are 2.56 Å apart.", "atoms_as_element_x_y_z_spin": ["P -0.55 2.03 -2.03 0.00", "P 2.03 -0.56 -2.04 0.00", "P 2.03 2.04 0.56 0.01", "In -2.31 0.84 2.31 0.21", "In -2.31 -2.31 -0.84 0.21", "In 0.85 -2.32 2.32 0.21"]}, "spin_on_all_atoms_by_element": {"HSE06": {"In": 0.7, "P": 0.3}, "DD-PBE0": {"In": 0.67, "P": 0.33}, "r²SCAN": {"In": 0.67, "P": 0.33}, "PBEsol": {"In": 0.65, "P": 0.35}, "PBEsol on the mesh": {"In": 0.66, "P": 0.34}}, "isotopes": {"¹¹⁵In": {"I": "9/2", "γ/2π_MHz/T": 9.386, "Q_barn": 0.77, "natural_abundance_percent": 95.71, "tests_on_radicals": {"with s-like spin": {"all_electron_a_in_HSE06_MHz": 3007, "VASP's_error_percent": {"HSE06": -1, "r²SCAN": 1, "PBEsol": 4}}, "with pure p spin": {"all_electron_a_in_HSE06_MHz": -489, "VASP's_error_percent": {"HSE06": 8, "r²SCAN": 53, "PBEsol": 2}}, "VASP's_error_in_b_in_HSE06_percent": 2}}, "³¹P": {"I": "1/2", "γ/2π_MHz/T": 17.251, "natural_abundance_percent": 100.0, "tests_on_radicals": {"with s-like spin": {"all_electron_a_in_HSE06_MHz": 1159, "VASP's_error_percent": {"HSE06": 2, "r²SCAN": -4, "PBEsol": 3}}, "with pure p spin": {"all_electron_a_in_HSE06_MHz": 131, "VASP's_error_percent": {"HSE06": 14, "r²SCAN": -21, "PBEsol": 31}}, "VASP's_error_in_b_in_HSE06_percent": -1}}}, "about_the_shells": "No symmetry was imposed on the runs. The approximate point group has those of the crystal's operations that keep the nearby atoms within 0.07 Å (0.2 Å in a flexible network, if its bonds match), and the main spins and their couplings within 15%, in HSE06 or on a mesh if one was run. Spins and tensors are averaged over it, since the supercell and its k-point often have less symmetry than the defect. Where they split like nuclei by more than that, the group found is too low. A shell is the nuclei of one element that lie about as far from the defect's middle and whose principal values match within about 5% of the largest, by symmetry or by chance. Its values are their mean, and its place, neighbours and axis are those of one of them. Only the defect's own atoms, those with the most spin and the most strongly coupled are given, and none that lies nearly as close to the defect's image in the next cell. The values are for one frozen structure, whose spin can be gathered on fewer atoms than ESR finds. A real centre that hops or tunnels between like distortions shows their average, and one on another of the host's sites may differ.", "approximate_point_group": "C3v", "shells": [{"nucleus": "¹¹⁵In", "count": 3, "role": "the one with the most spin in HSE06", "place_Å": "-2.31 -2.31 -0.84", "neighbours": "3 P at 2.53 to 2.54 Å", "spin_on_each_atom": {"HSE06": 0.207, "DD-PBE0": 0.197, "r²SCAN": 0.199, "PBEsol": 0.187, "PBEsol on the mesh": 0.188}, "spin_in_its_sphere_in_HSE06": {"s": 0.017, "p": 0.091, "d": 0.004}, "isotropic_a_MHz": {"HSE06": 320, "DD-PBE0": 301, "r²SCAN": 300, "PBEsol": 285, "PBEsol on the mesh": 290}, "axial_b_MHz": {"HSE06": 52.7, "DD-PBE0": 52.3, "r²SCAN": 54.0, "PBEsol": 50.7, "PBEsol on the mesh": 51.0}, "principal_values_in_HSE06_MHz": [425, 268, 266], "axis_of_b_in_HSE06": "0.56 0.56 0.62"}, {"nucleus": "¹¹⁵In", "count": 3, "place_Å": "-5.18 -5.18 -0.75", "from_the_nearest_atom_with_the_most_spin_Å": 4.06, "neighbours": "4 P at 2.55 to 2.58 Å", "spin_on_each_atom": {"HSE06": 0.009, "DD-PBE0": 0.008, "r²SCAN": 0.008, "PBEsol": 0.009, "PBEsol on the mesh": 0.009}, "spin_in_its_sphere_in_HSE06": {"s": 0.002, "p": 0.005, "d": 0.002}, "isotropic_a_MHz": {"HSE06": 53.1, "DD-PBE0": 52.5, "r²SCAN": 48.6, "PBEsol": 53.6, "PBEsol on the mesh": 52.7}, "axial_b_MHz": {"HSE06": 3.63, "DD-PBE0": 3.57, "r²SCAN": 3.71, "PBEsol": 3.34, "PBEsol on the mesh": 3.31}, "principal_values_in_HSE06_MHz": [60.3, 50.0, 48.9], "axis_of_b_in_HSE06": "0.43 0.43 0.79"}, {"nucleus": "³¹P", "count": 3, "place_Å": "-0.76 -3.70 3.70", "from_the_nearest_atom_with_the_most_spin_Å": 2.53, "neighbours": "4 In at 2.53 to 2.58 Å", "spin_on_each_atom": {"HSE06": 0.033, "DD-PBE0": 0.034, "r²SCAN": 0.035, "PBEsol": 0.033, "PBEsol on the mesh": 0.034}, "spin_in_its_sphere_in_HSE06": {"s": 0.002, "p": 0.014, "d": 0.001}, "isotropic_a_MHz": {"HSE06": 32.5, "DD-PBE0": 27.7, "r²SCAN": 35.5, "PBEsol": 24.5, "PBEsol on the mesh": 24.1}, "axial_b_MHz": {"HSE06": 10.1, "DD-PBE0": 10.3, "r²SCAN": 10.8, "PBEsol": 9.9, "PBEsol on the mesh": 10.1}, "principal_values_in_HSE06_MHz": [52.6, 23.1, 21.8], "axis_of_b_in_HSE06": "-0.33 -0.67 0.67"}, {"nucleus": "¹¹⁵In", "count": 6, "place_Å": "3.69 -5.15 2.20", "from_the_nearest_atom_with_the_most_spin_Å": 4.01, "neighbours": "4 P at 2.56 to 2.58 Å", "spin_on_each_atom": {"HSE06": 0.006, "DD-PBE0": 0.006, "r²SCAN": 0.005, "PBEsol": 0.006, "PBEsol on the mesh": 0.006}, "spin_in_its_sphere_in_HSE06": {"s": 0.001, "p": 0.003, "d": 0.001}, "isotropic_a_MHz": {"HSE06": 37.7, "DD-PBE0": 37.9, "r²SCAN": 35.8, "PBEsol": 39.1, "PBEsol on the mesh": 44.0}, "axial_b_MHz": {"HSE06": 2.35, "DD-PBE0": 2.39, "r²SCAN": 2.5, "PBEsol": 2.31, "PBEsol on the mesh": 2.28}, "principal_values_in_HSE06_MHz": [42.4, 35.7, 35.0], "axis_of_b_in_HSE06": "0.46 -0.43 0.78"}, {"nucleus": "³¹P", "count": 6, "place_Å": "-0.69 2.23 3.66", "from_the_nearest_atom_with_the_most_spin_Å": 2.53, "neighbours": "4 In at 2.53 to 2.61 Å", "spin_on_each_atom": {"HSE06": 0.018, "DD-PBE0": 0.019, "r²SCAN": 0.02, "PBEsol": 0.019, "PBEsol on the mesh": 0.019}, "spin_in_its_sphere_in_HSE06": {"s": 0.001, "p": 0.007, "d": 0.001}, "isotropic_a_MHz": {"HSE06": 12.8, "DD-PBE0": 11.0, "r²SCAN": 15.8, "PBEsol": 10.1, "PBEsol on the mesh": 10.5}, "axial_b_MHz": {"HSE06": 5.61, "DD-PBE0": 6.13, "r²SCAN": 6.29, "PBEsol": 5.99, "PBEsol on the mesh": 5.68}, "principal_values_in_HSE06_MHz": [24.0, 7.76, 6.63], "axis_of_b_in_HSE06": "0.22 0.67 0.71"}, {"nucleus": "³¹P", "count": 3, "place_Å": "-0.74 -6.65 6.65", "from_the_nearest_atom_with_the_most_spin_Å": 6.33, "neighbours": "4 In at 2.56 Å", "spin_on_each_atom": {"HSE06": 0.007, "DD-PBE0": 0.008, "r²SCAN": 0.008, "PBEsol": 0.008, "PBEsol on the mesh": 0.009}, "spin_in_its_sphere_in_HSE06": {"s": 0.001, "p": 0.003}, "isotropic_a_MHz": {"HSE06": 17.4, "DD-PBE0": 17.4, "r²SCAN": 18.1, "PBEsol": 18.8, "PBEsol on the mesh": 18.7}, "axial_b_MHz": {"HSE06": 2.25, "DD-PBE0": 2.45, "r²SCAN": 2.57, "PBEsol": 2.62, "PBEsol on the mesh": 2.87}, "principal_values_in_HSE06_MHz": [21.9, 15.2, 15.1], "axis_of_b_in_HSE06": "-0.32 -0.67 0.67"}, {"nucleus": "³¹P", "count": 6, "place_Å": "-0.73 -6.64 -5.16", "from_the_nearest_atom_with_the_most_spin_Å": 6.32, "neighbours": "4 In at 2.56 Å", "spin_on_each_atom": {"HSE06": 0.006, "DD-PBE0": 0.006, "r²SCAN": 0.007, "PBEsol": 0.007, "PBEsol on the mesh": 0.007}, "spin_in_its_sphere_in_HSE06": {"p": 0.003}, "isotropic_a_MHz": {"HSE06": 11.3, "DD-PBE0": 11.4, "r²SCAN": 12.3, "PBEsol": 12.5, "PBEsol on the mesh": 14.6}, "axial_b_MHz": {"HSE06": 1.94, "DD-PBE0": 2.18, "r²SCAN": 2.22, "PBEsol": 2.4, "PBEsol on the mesh": 2.07}, "principal_values_in_HSE06_MHz": [15.2, 9.43, 9.36], "axis_of_b_in_HSE06": "-0.34 0.66 0.67"}, {"nucleus": "³¹P", "count": 3, "place_Å": "2.03 2.04 0.56", "from_the_nearest_atom_with_the_most_spin_Å": 4.83, "neighbours": "3 In at 2.51 to 2.53 Å", "spin_on_each_atom": {"HSE06": 0.005, "DD-PBE0": 0.005, "r²SCAN": 0.006, "PBEsol": 0.006, "PBEsol on the mesh": 0.006}, "isotropic_a_MHz": {"HSE06": 2.33, "DD-PBE0": 1.99, "r²SCAN": 3.1, "PBEsol": 0.49, "PBEsol on the mesh": 0.23}, "axial_b_MHz": {"HSE06": 0.76, "DD-PBE0": 0.86, "r²SCAN": 0.99, "PBEsol": 0.98, "PBEsol on the mesh": 1.16}, "principal_values_in_HSE06_MHz": [3.85, 1.63, 1.51], "axis_of_b_in_HSE06": "0.58 0.58 0.57"}], "agreement_between_methods": {"about": "Each is against HSE06. The overlap is 1 − Σ|s − s′|/Σ(|s| + |s′|) over all atoms, and is 1 where their spins are the same. The counts and the mean are over the shells above that have a principal value of 5 MHz or more in HSE06, and the mean is of the changes' sizes, in the principal value whose axis lies nearest to that of HSE06's largest.", "DD-PBE0": {"overlap_of_the_atoms'_spins": 0.97, "shells_with_the_same_sign_of_a": "7 of 7", "same_strongest_shell": true, "mean_change_in_the_largest_principal_value_percent": 3}, "r²SCAN": {"overlap_of_the_atoms'_spins": 0.97, "shells_with_the_same_sign_of_a": "7 of 7", "same_strongest_shell": true, "mean_change_in_the_largest_principal_value_percent": 8}, "PBEsol": {"overlap_of_the_atoms'_spins": 0.94, "shells_with_the_same_sign_of_a": "7 of 7", "same_strongest_shell": true, "mean_change_in_the_largest_principal_value_percent": 9}}, "host_crystal": {"space_group": "F-43m", "primitive_cell_Å": ["2.9534 -2.9534 0.0000", "-2.9534 0.0000 -2.9533", "2.9534 2.9534 0.0000"], "supercell_matrix": [[-3, -6, -3], [-3, 0, 3], [-3, 0, -3]], "nearest_image_Å": 17.7}, "run_times": ["a rough start in PBEsol or PBEsol+U, an HSE06 relaxation, and the couplings in HSE06 and then in the three other methods, and in PBEsol on a mesh, in VASP (214 atoms): 10,314 s on 32 vCPUs (Intel Xeon)."]}